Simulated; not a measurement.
{"step": "Zn(Me-amd)* → Zn* + Me-amd*", "abbreviations": {"Me-amd": "N,N'-dimethylacetamidinate, C4H9N2"}, "face": "Cu(111)", "about": "Part of a network of reactions for the thermal atomic layer deposition of Cu on itself. The slab was cut from the crystal at rev-vdW-DF2's lattice (a = 3.608 Å), and is 6.2 Å thick, with its lowest 50% of atoms held. In rev-vdW-DF2's tests of this slab with Cl, CO and an adatom, a finer k-mesh than the energies' moved an energy of adsorption by up to 0.02 eV (1.4%), a wider cell (where the site was the same) by 0.03 eV (2.2%), and more held layers by 0.04 eV (3.0%), where the percentages are of those energies' mean size.", "method": "Plane-wave PAW DFT in our DFT code. rev-vdW-DF2 made the structures and vibrations, from starts that learned potentials proposed, and r²SCAN+rVV10, optB88-vdW and RPBE are single points on those structures. optB88-vdW is close kin to rev-vdW-DF2, so their agreement shows little, and RPBE has no dispersion, so it binds large fragments too weakly. A star marks what is adsorbed. Each fragment is alone in its cell on a clean face, where a film that grows is crowded and rough. Energies are electronic, with no zero-point energy unless they say so. The slab is Cu64, with its lowest 32 atoms held, in a cell of 0.90 nm² by 25 Å, with a dipole correction. Its k-mesh is 2×2 shifted for structures and 4×4 shifted for energies, which are extrapolated from a Gaussian smearing of 0.2 eV. Each energy had a search for lower electronic states. rev-vdW-DF2's also tested for a magnet, and the other methods have spin only where it found one. Wavenumbers are with the slab held still, so by the reduced mass the stretch of a bond to one of its atoms is too low, by up to about half where that atom is much the lighter. Reactants and products are each at their lowest found, and apart, from runs that aren't among those timed here. Atoms count as bonded within 1.22 times the sum of their covalent radii plus 0.1 Å, and hollows of different stacking aren't told apart.", "search": "The learned potential PET-MAD began 32 scans, and refined the lowest, which it also tried at 24 other places. Another learned potential climbed from 32 copies of the lowest tops. DFT tried 2 of the lowest paths, and a lower one may exist. Moves between sites and conformers are taken to be faster than the step. One calculator jumped between all these structures, which is the likely cause of any warning on its trajectory's energy.", "known_errors": ["Against 15 barriers of small molecules on Ru, Rh, Ir and NiAl, derived from measurements (three are those of functionals that match molecular beams, one of them RPBE), the mean absolute error was 0.41 eV (46% of the mean size) in rev-vdW-DF2, 0.50 (55%) in r²SCAN+rVV10, 0.35 (39%) in optB88-vdW and 0.16 (18%) in RPBE. On average rev-vdW-DF2 put the 7 from the gas 0.56 eV (77%) too low, the 5 splittings on the surface 0.29 eV (31%) too low and the 3 recombinations 0.28 eV (22%) too high. In rev-vdW-DF2, 29 differences between them of over 0.2 eV (0.87 on average) were 58% off, and 86% had the right sign. So rev-vdW-DF2 missed our pass mark (0.2 eV and 25%, with differences under 50% off and 85% right in sign). RPBE met it. Trends between faces are barely tested. No measured case had a halogen, a precursor or a large ligand, or was on Mo or a silicide.", "In all 26 whole reactions that were checked against tabulated enthalpies (of metal halides, carbonyls and RuO₄), all four methods put the way from the gaseous precursor to the film too far uphill, by a mean 1.6 to 1.9 eV a molecule (47% to 57% of the mean size). Their spread doesn't show this error, and how it's shared among the steps is unknown.", "A random 162 steps were searched again on PET-MAD alone, about three times as hard and from another seed. In rev-vdW-DF2 its top was over 0.1 eV lower (about 14% of a typical barrier) in 24, and that much higher in 11. Only 10 of the lower ones were converged saddles that lead to the products, and those were at most 0.5 eV lower.", "As a test of the program alone, VASP made r²SCAN+rVV10 single points on the same structures for 1099 steps of smaller fragments without spin. Its barriers differed from our DFT code's by a mean 0.004 eV (0.6% of their mean size), and by at most 0.03."], "outcome": "The top is a saddle that was converged on DFT's forces, with a negative curvature along its mode. DFT relaxations from its two sides gave the structures before and after it. Those could stop at 0.05 eV/Å, so either may be a shelf and no true minimum.", "top_above_the_reactants_eV": {"rev-vdW-DF2": 0.05, "r²SCAN+rVV10": 0.1, "optB88-vdW": 0.04, "RPBE": 0.39, "range": "0.35 eV, 241% of their mean size (0.06 eV without RPBE)"}, "reaction_energy_eV": {"rev-vdW-DF2": -0.01, "r²SCAN+rVV10": 0.05, "optB88-vdW": 0.0, "RPBE": 0.25, "range": "0.26 eV, of values near zero (0.06 eV without RPBE)", "signs": "too near zero to tell"}, "rates": {"about": "By transition-state theory, at kT/h over the highest in free energy of the top and the two sides, with no tunnelling, diffusion or count of equivalent paths. Where two fragments meet, a constant is per site, and is to be multiplied by both coverages. The adsorbate's atoms vibrate harmonically on a rigid slab, with imaginary modes and those under 50 cm⁻¹ raised to that, which understates the entropy of what is loosely bound.", "°C": [200, 300, 400], "forward": {"rev-vdW-DF2_zero_point_change_to_the_top_eV": -0.01, "rev-vdW-DF2_prefactor_over_the_top_at_300_°C_per_s": "1.5e+12", "log10_rate_constant_per_s": {"rev-vdW-DF2": [11.8, 11.9, 12.0], "r²SCAN+rVV10": [11.3, 11.5, 11.6], "optB88-vdW": [11.9, 11.9, 12.0], "RPBE": [8.2, 8.9, 9.4], "range": [3.7, 3.0, 2.6], "range_without_RPBE": [0.6, 0.4, 0.4]}}, "backward": {"rev-vdW-DF2_zero_point_change_to_the_top_eV": 0.0, "rev-vdW-DF2_prefactor_over_the_top_at_300_°C_per_s": "6.4e+11", "log10_rate_constant_per_s": {"rev-vdW-DF2": [11.2, 11.3, 11.4], "r²SCAN+rVV10": [11.3, 11.4, 11.4], "optB88-vdW": [11.4, 11.4, 11.5], "RPBE": [10.3, 10.5, 10.7], "range": [1.1, 0.9, 0.8], "range_without_RPBE": [0.2, 0.1, 0.1]}}}, "in_rev-vdW-DF2": {"apart": {"Zn(Me-amd)*": "Zn to 3 Cu; N to 1 Cu", "Zn*": "Zn to 3 Cu", "Me-amd*": "N to 1 Cu (×2)"}, "along_the_path": {"before": {"eV_against_the_top_on_the_structures_mesh": -0.01, "parting_Zn1–N12_Å": 2.26, "bonded": "Zn to 3 Cu; N to 1 Cu (×2)"}, "top": {"eV_against_the_top_on_the_structures_mesh": 0.0, "parting_Zn1–N12_Å": 2.56, "bonded": "Zn to 3 Cu; N to 1 Cu (×2)"}, "after": {"eV_against_the_top_on_the_structures_mesh": -0.02, "parting_Zn1–N12_Å": 3.21, "bonded": "Zn to 3 Cu; N to 1 Cu (×2)"}}, "at_the_top": {"bonds_to_the_slab_Å": {"Zn1–Cu(s)": [2.44, 2.46, 2.56], "N6–Cu(s)": [1.99], "N12–Cu(s)": [2.03]}, "own_bonds_Å": {"C2–N6": 1.46, "N6–C7": 1.32, "C7–C8": 1.51, "C7–N12": 1.36, "N12–C13": 1.47}, "bader_charge_e": -0.25, "bader_charges_e": {"Zn1": 0.24, "C2": 0.33, "N6": -1.11, "C7": 1.0, "C8": 0.01, "N12": -1.1, "C13": 0.31}, "work_function_eV": {"clean": 5.02, "with_it": 3.62}, "d_band_centre_of_the_bonded_atoms_when_clean_eV": -2.44, "largest_move_of_a_slab_atom_Å": 0.17, "wavenumbers_cm-1": "21 47 60 78 88 95 111 145 178 194 211 218 239 279 352 421 520 552 595 799 946 1002 1016 1068 1082 1096 1124 1127 1335 1354 1373 1400 1410 1420 1429 1432 1442 1457 1499 2881 2885 2939 2940 2945 2956 2957 3006 3076", "structure_Å": "Zn1 0.00 0.00 1.94; C2 3.65 -2.84 2.90; H3 4.48 -2.55 2.23; H4 3.69 -2.15 3.76; H5 3.86 -3.87 3.25; N6 2.40 -2.74 2.16; C7 1.25 -2.79 2.82; C8 1.22 -3.12 4.30; H9 2.19 -3.45 4.67; H10 0.49 -3.92 4.49; H11 0.91 -2.24 4.89; N12 0.08 -2.54 2.19; C13 -1.16 -2.82 2.92; H14 -1.34 -3.90 3.03; H15 -1.19 -2.36 3.92; H16 -2.00 -2.40 2.35; Cu(s) -1.35 -0.44 -0.06; Cu(s) 1.30 -0.42 -0.08; Cu(s) -0.02 1.74 0.06; Cu(s) 2.54 -2.67 0.17; Cu(s) -0.05 -2.67 0.17"}}, "doubts": ["Some of these results are doubtful; see the notes after them."], "notes_on_the_results": {"doubts": ["On a rigid slab the saddle has no imaginary mode, so its lowest one is left out of the rates."]}, "run_times": ["a search for a fragment's poses with the learned potential PET-MAD (80 atoms): 1,020 s on 16 vCPUs (AMD EPYC).", "a search for a step's saddles with the learned potential PET-MAD (80 atoms): 1,351 s on 16 vCPUs (Intel Xeon).", "rev-vdW-DF2 search for a saddle and its ends in our DFT code, with the learned potential PET-MAD choosing the steps, 2 runs (80 atoms): 457 to 463 s each on 16 vCPUs (AMD EPYC, Intel Xeon).", "rev-vdW-DF2 relaxation of a slab in our DFT code (64 atoms): 33 s on 16 vCPUs (AMD EPYC).", "rev-vdW-DF2 single point on a slab in our DFT code, with a search for lower electronic states, 3 runs (64 to 80 atoms): 22 to 581 s each on 16 vCPUs (AMD EPYC, Intel Xeon).", "r²SCAN+rVV10 single point on a slab in our DFT code, with a search for lower electronic states, 2 runs (64 to 80 atoms): 210 to 218 s each on 16 vCPUs (AMD EPYC).", "optB88-vdW single point on a slab in our DFT code, with a search for lower electronic states, 2 runs (64 to 80 atoms): 73 to 76 s each on 16 vCPUs (AMD EPYC, Intel Xeon).", "RPBE single point on a slab in our DFT code, with a search for lower electronic states, 2 runs (64 to 80 atoms): 50 to 53 s each on 16 vCPUs (AMD EPYC).", "searches for saddles and their ends with a learned potential, and not DFT (80 atoms): 20 s on one shared H100.", "rev-vdW-DF2 force constants of an adsorbate by finite differences in our DFT code, 3 runs (80 atoms): 473 to 1,116 s each on 16 vCPUs (AMD EPYC, Intel Xeon)."]}